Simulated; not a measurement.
{"series": "Ions by the loss of H from SnH(NMe2)ₙ, in the gas", "what_changes": "the number of NMe2 ligands, n", "about": "These values are gathered from the members' own records, and the series may have further members that aren't given here. A pair of members is compared in the methods that have both. The methods disagree on it if two put it in opposite orders, each by more than any stated margin, and it's otherwise too close to tell if one is within that margin. Signs are counted likewise. A percentage is null where the mean size is within the margin. Agreement between methods doesn't show that they're right.", "quantities": [{"quantity": "the threshold at 0 K of dissociative attachment, with the electron on what is lost, in eV", "methods_and_checks": ["A threshold is the least energy that an electron has to bring for the parts at rest, with no barrier or resonance calculated, and a negative one means that the step gives out energy. Single points in PySCF, in a triple-zeta basis with diffuse functions (quadruple zeta for CCSD(T)), on ωB97X-D3(BJ) structures, with a shared spin–orbit shift and, unless the value is vertical, zero-point energy. A member may never have been made. Each ion has the lowest form that any start reached. Other isomers weren't searched for, and may lie lower. Thresholds of attachment aren't checked against measurements."], "members": [{"member": "e⁻ + SnH → Sn + H⁻", "note": "One determinant may give only part of the spin–orbit lowering of the free Sn, so thresholds that produce it may be too high.", "ωB97M-V": 1.79, "PBE0-D3(BJ)": 1.88, "r²SCAN-D4": 1.85, "B2GP-PLYP-D3(BJ)": 1.94, "CCSD(T)": 1.79}, {"member": "e⁻ + SnH(NMe2) → Sn(NMe2) + H⁻", "ωB97M-V": 1.96, "PBE0-D3(BJ)": 2.03, "r²SCAN-D4": 1.97, "B2GP-PLYP-D3(BJ)": 2.12, "CCSD(T)": 2.0}, {"member": "e⁻ + SnH(NMe2)2 → Sn(NMe2)2 + H⁻", "ωB97M-V": 0.41, "PBE0-D3(BJ)": 0.61, "r²SCAN-D4": 0.62, "B2GP-PLYP-D3(BJ)": 0.52, "CCSD(T)": 0.39}], "agreement": {"margin": 0.05, "all methods": {"on_each_member's_sign": {"agree": 3, "disagree": 0}, "on_each_pair's_order": {"agree": 3, "disagree": 0}}, "PBE0-D3(BJ) against ωB97M-V": {"on_each_member's_sign": {"agree": 3, "disagree": 0}, "on_each_pair's_order": {"agree": 3, "disagree": 0}, "mean_difference": 0.12, "mean_absolute_difference_as_percent_of_the_mean_size": 8.7, "mean_absolute_difference_in_changes_between_members_as_percent_of_their_mean_size": 8.4}, "r²SCAN-D4 against ωB97M-V": {"on_each_member's_sign": {"agree": 3, "disagree": 0}, "on_each_pair's_order": {"agree": 3, "disagree": 0}, "mean_difference": 0.0933, "mean_absolute_difference_as_percent_of_the_mean_size": 6.7, "mean_absolute_difference_in_changes_between_members_as_percent_of_their_mean_size": 12.9}, "B2GP-PLYP-D3(BJ) against ωB97M-V": {"on_each_member's_sign": {"agree": 3, "disagree": 0}, "on_each_pair's_order": {"agree": 3, "disagree": 0}, "mean_difference": 0.14, "mean_absolute_difference_as_percent_of_the_mean_size": 10.1, "mean_absolute_difference_in_changes_between_members_as_percent_of_their_mean_size": 3.2}, "CCSD(T) against ωB97M-V": {"on_each_member's_sign": {"agree": 3, "disagree": 0}, "on_each_pair's_order": {"agree": 3, "disagree": 0}, "mean_difference": 0.00667, "mean_absolute_difference_as_percent_of_the_mean_size": 1.4, "mean_absolute_difference_in_changes_between_members_as_percent_of_their_mean_size": 3.9}}}, {"quantity": "the threshold at 0 K of dissociative ionisation, in eV", "methods_and_checks": ["A threshold is the least energy that an electron has to bring for the parts at rest, with no barrier or resonance calculated, and a negative one means that the step gives out energy. Single points in PySCF, in a triple-zeta basis with diffuse functions (quadruple zeta for CCSD(T)), on ωB97X-D3(BJ) structures, with a shared spin–orbit shift and, unless the value is vertical, zero-point energy. A member may never have been made. Each ion has the lowest form that any start reached. Other isomers weren't searched for, and may lie lower. The check that follows covers only the members that are marked as within it. On 16 measured thresholds of dissociative ionisation (of halomethanes, three hydrides and three carbonyls), ωB97M-V is off by a mean of 0.25 eV (2.1%), which passes the limit of 3% that was set beforehand, as do its trends."], "members": [{"member": "e⁻ + SnH → Sn⁺ + H + 2 e⁻", "ωB97M-V": 9.59, "PBE0-D3(BJ)": 9.62, "r²SCAN-D4": 9.78, "B2GP-PLYP-D3(BJ)": 9.51, "CCSD(T)": 9.65}, {"member": "e⁻ + SnH(NMe2) → Sn(NMe2)⁺ + H + 2 e⁻", "ωB97M-V": 9.04, "PBE0-D3(BJ)": 8.96, "r²SCAN-D4": 9.05, "B2GP-PLYP-D3(BJ)": 8.87, "CCSD(T)": 9.03}, {"member": "e⁻ + SnH(NMe2)2 → Sn(NMe2)2⁺ + H + 2 e⁻", "ωB97M-V": 8.29, "PBE0-D3(BJ)": 8.15, "r²SCAN-D4": 8.19, "B2GP-PLYP-D3(BJ)": 8.09, "CCSD(T)": 8.28}], "agreement": {"margin": 0.05, "all methods": {"on_each_member's_sign": {"agree": 3, "disagree": 0}, "on_each_pair's_order": {"agree": 3, "disagree": 0}}, "PBE0-D3(BJ) against ωB97M-V": {"on_each_member's_sign": {"agree": 3, "disagree": 0}, "on_each_pair's_order": {"agree": 3, "disagree": 0}, "mean_difference": -0.0633, "mean_absolute_difference_as_percent_of_the_mean_size": 0.9, "mean_absolute_difference_in_changes_between_members_as_percent_of_their_mean_size": 13.1}, "r²SCAN-D4 against ωB97M-V": {"on_each_member's_sign": {"agree": 3, "disagree": 0}, "on_each_pair's_order": {"agree": 3, "disagree": 0}, "mean_difference": 0.0333, "mean_absolute_difference_as_percent_of_the_mean_size": 1.1, "mean_absolute_difference_in_changes_between_members_as_percent_of_their_mean_size": 22.3}, "B2GP-PLYP-D3(BJ) against ωB97M-V": {"on_each_member's_sign": {"agree": 3, "disagree": 0}, "on_each_pair's_order": {"agree": 3, "disagree": 0}, "mean_difference": -0.15, "mean_absolute_difference_as_percent_of_the_mean_size": 1.7, "mean_absolute_difference_in_changes_between_members_as_percent_of_their_mean_size": 9.2}, "CCSD(T) against ωB97M-V": {"on_each_member's_sign": {"agree": 3, "disagree": 0}, "on_each_pair's_order": {"agree": 3, "disagree": 0}, "mean_difference": 0.0133, "mean_absolute_difference_as_percent_of_the_mean_size": 0.3, "mean_absolute_difference_in_changes_between_members_as_percent_of_their_mean_size": 5.4}}}, {"quantity": "the threshold at 0 K of dissociative attachment, with the electron on what remains, in eV", "methods_and_checks": ["A threshold is the least energy that an electron has to bring for the parts at rest, with no barrier or resonance calculated, and a negative one means that the step gives out energy. Single points in PySCF, in a triple-zeta basis with diffuse functions (quadruple zeta for CCSD(T)), on ωB97X-D3(BJ) structures, with a shared spin–orbit shift and, unless the value is vertical, zero-point energy. A member may never have been made. Each ion has the lowest form that any start reached. Other isomers weren't searched for, and may lie lower. Thresholds of attachment aren't checked against measurements."], "members": [{"member": "e⁻ + SnH → Sn⁻ + H", "ωB97M-V": 1.44, "PBE0-D3(BJ)": 1.22, "r²SCAN-D4": 1.17, "B2GP-PLYP-D3(BJ)": 1.33, "CCSD(T)": 1.28}, {"member": "e⁻ + SnH(NMe2) → Sn(NMe2)⁻ + H", "ωB97M-V": 2.1, "PBE0-D3(BJ)": 1.91, "r²SCAN-D4": 1.89, "B2GP-PLYP-D3(BJ)": 2.04, "CCSD(T)": 2.06}, {"member": "e⁻ + SnH(NMe2)2 → Sn(NMe2)2⁻ + H", "ωB97M-V": 0.71, "PBE0-D3(BJ)": 0.68, "r²SCAN-D4": 0.75, "B2GP-PLYP-D3(BJ)": 0.63, "CCSD(T)": 0.66}], "agreement": {"margin": 0.05, "all methods": {"on_each_member's_sign": {"agree": 3, "disagree": 0}, "on_each_pair's_order": {"agree": 3, "disagree": 0}}, "PBE0-D3(BJ) against ωB97M-V": {"on_each_member's_sign": {"agree": 3, "disagree": 0}, "on_each_pair's_order": {"agree": 3, "disagree": 0}, "mean_difference": -0.147, "mean_absolute_difference_as_percent_of_the_mean_size": 10.4, "mean_absolute_difference_in_changes_between_members_as_percent_of_their_mean_size": 13.7}, "r²SCAN-D4 against ωB97M-V": {"on_each_member's_sign": {"agree": 3, "disagree": 0}, "on_each_pair's_order": {"agree": 3, "disagree": 0}, "mean_difference": -0.147, "mean_absolute_difference_as_percent_of_the_mean_size": 12.2, "mean_absolute_difference_in_changes_between_members_as_percent_of_their_mean_size": 22.3}, "B2GP-PLYP-D3(BJ) against ωB97M-V": {"on_each_member's_sign": {"agree": 3, "disagree": 0}, "on_each_pair's_order": {"agree": 3, "disagree": 0}, "mean_difference": -0.0833, "mean_absolute_difference_as_percent_of_the_mean_size": 5.9, "mean_absolute_difference_in_changes_between_members_as_percent_of_their_mean_size": 3.6}, "CCSD(T) against ωB97M-V": {"on_each_member's_sign": {"agree": 3, "disagree": 0}, "on_each_pair's_order": {"agree": 3, "disagree": 0}, "mean_difference": -0.0833, "mean_absolute_difference_as_percent_of_the_mean_size": 5.9, "mean_absolute_difference_in_changes_between_members_as_percent_of_their_mean_size": 8.6}}}]}